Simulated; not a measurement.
{"formula": "ScVO4", "space_group": "P2_1/c", "property": "band gap", "method": {"name": "HSE06, without phonons or spin–orbit coupling, but for the values that name the coupling", "program": "dft", "known_error": "In our tests on 25 oxides of early transition metals to which it gave 2 to 4 eV, HSE06 missed the measured gap, mostly an edge of absorption, by 0.4 eV on average, and was usually too wide."}, "notes": ["HSE06's band edges were sought on its k-mesh, at points where the ground state's bands lie at or near their edges, and where its own levels pointed to a narrower gap. So a place that symmetry doesn't fix is usually taken from those bands, and is only rough.", "Coordinates of k are in the reciprocal axes of the conventional cell."], "structure": {"cell": {"a": 5.491, "b": 4.691, "c": 5.445, "beta": 113.04}, "sites": [["Sc", "2a", 0, 0, 0], ["V", "2d", 0.5, 0, 0.5], ["O", "4e", 0.1785, 0.1695, 0.3805], ["O", "4e", 0.3731, 0.7085, 0.6845]], "relaxed_in": "r²SCAN", "starting_structure": "a calculated one from the Alexandria database"}, "values": {"band_gap_eV": 2.2, "gap_type": "indirect", "valence_top_at": "near k = (0.06, 0.13, −0.11)", "conduction_bottom_at": "zone-boundary point k = (0.5, 0, 0)", "least_direct_gap_eV": 2.35, "least_direct_gap_at": "zone-boundary point k = (0.5, 0, 0)", "band_gap_with_spin_orbit_eV": 2.19}, "measured": ["Measured on ScVO4 (I41/amd): optical gap 3.49 eV (77 K, lowest band of the luminescence excitation spectrum)."], "ground_state": {"method": "r²SCAN", "program": "dft", "energy_above_hull_meV_per_atom": 136, "band_gap_eV": 1.31, "magnetic_order": "none"}, "notes_on_the_results": {"notes": ["The gap with spin–orbit coupling is HSE06's, less the 0.01 eV that the coupling takes from the gap in r²SCAN on this structure.", "The remaining notes are on the crystal's structure and ground state.", "The crystal lies 136 meV per atom above another structure of this formula, a measured one (COD 4501809) in space group I4_1/amd."]}, "run_times": {"this_property": ["HSE06 single point with band energies (12 atoms, 126 k-points, bands at 5 k-points): 19 s on 16 vCPUs (AMD EPYC).", "r²SCAN+SOC single point with band energies (12 atoms, 72 k-points, with a search for the band edges over many further k-points): 9 s on 16 vCPUs (AMD EPYC).", "Together these used 7.5 vCPU-minutes.", "Of these, the runs added for a study of the band edges with spin–orbit coupling (methods run: r²SCAN+SOC) used 2.4 vCPU-minutes.", "A calculation may also rest on runs that weren't added for it."]}}